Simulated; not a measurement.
{"formula": "Zr2Co3Pt", "space_group": "R-3m", "property": "plasma frequency and Fermi velocity", "method": {"name": "r²SCAN", "program": "The DFT code and BoltzTraP2 26.3.1", "known_error": "In our tests on 28 metals, its plasma frequencies missed the measured ones by 13% in the median and were mostly too high, most of all in the magnets Fe and FeSn, at 1.7 and 2.6 times the measured."}, "notes": ["BoltzTraP2 interpolated the bands from 264 irreducible k-points. The sums over the Fermi surface are at 300 K, without spin–orbit coupling. The plasma frequency is Drude's, unscreened. All electrons are taken to have one mean free path λ, which isn't calculated. Correlations that make electrons heavier are left out.", "These are the figures of the magnetic order that is given, and can change much with that order.", "The remaining notes are on the crystal's structure and ground state.", "r²SCAN puts the magnetic metals Cr, Fe and Co too low in energy beside many of their compounds, so one that has been made can seem unstable, most of all where that element is among its competing phases.", "r²SCAN can give a metal moments that are too large, or that the real one lacks, and can choose the wrong order."], "values": {"plasma_frequency_eV": 2.99, "rms_fermi_velocity_1e5_m_per_s": 2.51, "resistivity_times_mean_free_path_1e-16_ohm_m2": 15.6, "lowest_plasma_frequency_eV": 2.97, "highest_plasma_frequency_eV": 3.01, "resistivity_times_mean_free_path_along_best_axis_1e-16_ohm_m2": 14.4, "resistivity_times_mean_free_path_along_worst_axis_1e-16_ohm_m2": 16.3, "spin_polarisation_of_current_percent": 14}, "structure": {"cell": {"a": 4.856, "c": 13.283}, "sites": [["Zr", "6c", 0, 0, 0.3871], ["Co", "9d", 0.5, 0, 0.5], ["Pt", "3a", 0, 0, 0]], "relaxed_in": "r²SCAN", "starting_structure": "a calculated one from the Alexandria database"}, "ground_state": {"method": "r²SCAN", "program": "dft", "energy_above_hull_meV_per_atom": 83, "magnetic_order": "ferromagnetic"}, "notes_on_the_results": {"notes": ["The plasma frequency is 2.97 eV in the ab plane and 3.01 along c, with a root mean square of 2.99.", "The resistivity times λ is 16.3 × 10⁻¹⁶ Ω m² in the ab plane and 14.4 along c, with a harmonic mean of 15.6.", "The mean plasma frequency is 2.26 eV for the majority spin and 1.96 eV for the minority spin, which add in squares. In these sums the two spins have 0.27 and 0.55 states per eV and atom, with root-mean-square velocities of 3.30 and 2.01 × 10⁵ m/s. With one relaxation time, the current's spin polarisation is 14%, in favour of the majority spin."]}, "run_times": {"this_property": ["r²SCAN single point with band energies, 3 runs (6 atoms, 1,024 k-points, spin-polarised): from 11 s (bands at 320 k-points) to 30 s (bands at 264 k-points) on 16 vCPUs, summing to 57 s.", "BoltzTraP2, band interpolation and Boltzmann transport, 2 runs (6 atoms, 10 bands): 5 s (94 irreducible k-points) and 6 s (264 irreducible k-points) on 4 vCPUs (AMD EPYC).", "Together these used 16 vCPU-minutes."]}}